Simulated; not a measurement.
{"formula": "InAlRuO6", "space_group": "P-31c", "property": "plasma frequency and Fermi velocity", "method": {"name": "r²SCAN", "program": "The DFT code and BoltzTraP2 26.3.1", "known_error": "In our tests on 28 metals, its plasma frequencies missed the measured ones by 13% in the median and were mostly too high, most of all in the magnets Fe and FeSn, at 1.7 and 2.6 times the measured."}, "notes": ["BoltzTraP2 interpolated the bands from 360 irreducible k-points. The sums over the Fermi surface are at 300 K, without spin–orbit coupling. The plasma frequency is Drude's, unscreened. All electrons are taken to have one mean free path λ, which isn't calculated. Correlations that make electrons heavier are left out.", "These are the figures of the magnetic order that is given, and can change much with that order.", "The remaining notes are on the crystal's structure and ground state.", "Without a U, r²SCAN can turn an insulating oxide or halide with moments into a metal.", "r²SCAN can give a metal moments that are too large, or that the real one lacks, and can choose the wrong order."], "caution": "The crystal's structure or ground state is in some doubt; see the notes after the results.", "values": {"plasma_frequency_eV": 1.37, "rms_fermi_velocity_1e5_m_per_s": 1.6, "resistivity_times_mean_free_path_1e-16_ohm_m2": 43.9, "lowest_plasma_frequency_eV": 1.22, "highest_plasma_frequency_eV": 1.63, "resistivity_times_mean_free_path_along_best_axis_1e-16_ohm_m2": 33.5, "resistivity_times_mean_free_path_along_worst_axis_1e-16_ohm_m2": 51.9, "spin_polarisation_of_current_percent": 100}, "structure": {"cell": {"a": 4.969, "c": 9.088}, "sites": [["In", "2b", 0, 0, 0], ["Al", "2c", "1/3", "2/3", 0.25], ["Ru", "2d", "2/3", "1/3", 0.25], ["O", "12i", 0.0039, 0.3612, 0.137]], "relaxed_in": "r²SCAN", "starting_structure": "a calculated one from the Alexandria database"}, "ground_state": {"method": "r²SCAN", "program": "dft", "energy_above_hull_meV_per_atom": 50, "magnetic_order": "ferromagnetic"}, "notes_on_the_results": {"notes": ["The plasma frequency is 1.22 eV in the ab plane and 1.63 along c, with a root mean square of 1.37.", "The resistivity times λ is 51.9 × 10⁻¹⁶ Ω m² in the ab plane and 33.5 along c, with a harmonic mean of 43.9.", "The mean plasma frequency is 1.37 eV for the majority spin and 0.00 eV for the minority spin, which add in squares. In these sums the two spins have 0.30 and 0.00 states per eV and atom. With one relaxation time, the current's spin polarisation is 100%, in favour of the majority spin.", "The remaining notes are on the crystal's structure and ground state.", "The Ru ions lie on a symmetry axis and, by a rough count from the net moment, may have their d level partly filled. Uniform strains that split it led to no clearly lower state, but no run started from a Jahn–Teller distortion that alternates from ion to ion. So r²SCAN could have missed a gap that needs such a distortion, or an order of the orbitals or charges.", "The ground state leaves out spin–orbit coupling, which is strong on Ru, and can change or remove the moments, and with them the order and any gap."]}, "run_times": {"this_property": ["r²SCAN single point with band energies, 5 runs (18 atoms, 768 k-points, spin-polarised): from 25 s (bands at 58 k-points) to 53 s (bands at 360 k-points) on 16 vCPUs (AMD EPYC), summing to 3.5 min.", "BoltzTraP2, band interpolation and Boltzmann transport, 3 runs (18 atoms, 5 bands): from 3 s (58 irreducible k-points) to 3 s (360 irreducible k-points) on 4 vCPUs (AMD EPYC), summing to 9 s.", "Together these used 57 vCPU-minutes."]}}